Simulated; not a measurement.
{"formula": "Li2ZnSnSe4", "space_group": "Pc", "property": "piezoelectric response", "method": {"name": "r²SCAN, from the Berry phases and stresses of strained cells, the Born charges and the vibrations at Γ, at 0 K", "program": "dft", "known_error": "In our tests of r²SCAN on three crystals like wurtzite, d₃₃ was 2 to 20% from the measured one, and a soft crystal's coefficients, or those whose electrons' and atoms' parts largely cancel, can be much further off."}, "notes": ["The coefficients are the independent ones of one domain, in Voigt's notation, with x along a and y in the plane of a and b. e is for a held strain, and d for a free crystal. Both change sign in the inverted crystal.", "The values leave out spin–orbit coupling.", "The remaining notes are on the crystal's structure and ground state.", "The gap in r²SCAN is typically 20 to 30% too narrow, by our tests."], "caution": "Some of these results are doubtful; see the notes after them.", "structure": {"cell": {"a": 6.732, "b": 7.068, "c": 10.738, "beta": 128.78}, "sites": [["Li", "2a", 0, 0.1598, 0], ["Li", "2a", 0.2534, 0.335, 0.755], ["Zn", "2a", 0.7475, 0.3249, 0.2509], ["Sn", "2a", 0.4995, 0.1729, 0.5028], ["Se", "2a", 0.1166, 0.1822, 0.4982], ["Se", "2a", 0.382, 0.3277, 0.2515], ["Se", "2a", 0.6275, 0.1673, 0.0086], ["Se", "2a", 0.8689, 0.3455, 0.7507]], "relaxed_in": "r²SCAN", "starting_structure": "a measured one from the Crystallography Open Database"}, "values": {"largest_longitudinal_e_C_per_m2": 0.16, "largest_longitudinal_d_pC_per_N": 3.7, "largest_shear_d_pC_per_N": 7.8, "size_of_hydrostatic_d_pC_per_N": 0.9, "largest_longitudinal_g_mV_m_per_N": 50.3, "largest_thickness_coupling_k2_percent": 0.5, "largest_shear_thickness_coupling_k2_percent": 1.1, "largest_clamped_film_e31f_C_per_m2": 0.17, "largest_harvesting_figure_GPa": 0.4, "e_C_per_m2": {"e11": -0.16, "e12": 0.1, "e13": 0.12, "e15": -0.01, "e24": 0.01, "e26": 0.1, "e31": -0.02, "e32": 0.02, "e33": 0.01, "e35": 0.08}, "d_pC_per_N": {"d11": -3.7, "d12": 1.5, "d13": 3.1, "d15": -1.0, "d24": 1.0, "d26": 7.7, "d31": -0.5, "d32": 0.6, "d33": 0.0, "d35": 4.9}, "elastic_constants_GPa": {"C11": 67.7, "C12": 20.2, "C13": 20.3, "C22": 60.0, "C23": 27.7, "C33": 51.3, "C44": 17.3, "C55": 15.8, "C66": 13.2, "C15": -0.1, "C25": -0.1, "C35": 0.4, "C46": -0.5}}, "ground_state": {"method": "r²SCAN", "program": "dft", "energy_above_hull_meV_per_atom": 0, "magnetic_order": "none"}, "notes_on_the_results": {"notes": ["The longitudinal e is largest in size along (x, y, z) = (1.00, 0.00, 0.05), at −0.16 C/m². Of that, +0.48 comes from the electrons with the atoms held, and −0.64 from the atoms' shifts.", "A plate's most nearly longitudinal thickness vibration has a coupling k² of up to 0.5%, with the plate's normal along (x, y, z) = (1.00, 0.00, 0.06). Along it, the static permittivity with the cell held is 8.3, and the stiffness against stretching is 68 GPa. A shear thickness vibration's k² is up to 1.1%, with the normal along (x, y, z) = (−0.86, 0.00, 0.51). Its motion is along (x, y, z) = (0.40, 0.00, 0.92), with an e of 0.12 C/m² in size and a stiffness at zero field of 17.8 GPa. The static permittivity along that normal is 8.1.", "In a film that its substrate holds in the plane, the transverse coefficient e₃₁,f, which is the charge on its faces for a stretch in the plane, is up to 0.17 C/m² in size, with the film's normal along (x, y, z) = (1.00, 0.00, 0.03). With that normal, e₃₁,f is +0.17 C/m² for a stretch along (x, y, z) = (−0.03, 0.00, 1.00), against +0.15 for one across that. Of the +0.17, −0.42 comes from the electrons with the atoms held, and +0.59 from the atoms' shifts. The harvesting figure e₃₁,f²/ε is up to 0.40 GPa, with the normal along (x, y, z) = (1.00, 0.00, 0.03), where the film's relative permittivity is 8.3.", "In size, the largest longitudinal d is 3.7 pC/N, along (x, y, z) = (1.00, 0.00, 0.05). The largest voltage coefficient g of a plate with electrodes on its faces, which is d over the free crystal's permittivity, both along its normal, is 50.3 mV m/N, along (x, y, z) = (1.00, 0.00, 0.06). The largest shear coefficient of any cut is 7.8 pC/N in size, with the field along b, and the shear in a plane that contains the field. The hydrostatic coefficient, which is the polarisation that an equal pressure on all sides gives, is 0.9 pC/N in size.", "The electrons' and the atoms' parts largely cancel, so e and the figures that follow from it are rough."]}, "run_times": {"this_property": ["r²SCAN DFPT Γ-point phonons, permittivity and Born charges with their ground state (16 atoms, 36 k-points, further k-points of its own for the field's response): 2.0 min on 16 vCPUs (AMD EPYC).", "r²SCAN single point with Berry-phase polarisation, 6 runs (16 atoms, 48 k-points): 36 to 51 s each on 4 vCPUs (Intel Xeon), summing to 4.2 min.", "r²SCAN single point with Berry-phase polarisation, 3 runs (16 atoms, 48 k-points): 14 s each on 16 vCPUs (AMD EPYC), summing to 42 s.", "Together these used 60 vCPU-minutes."]}}